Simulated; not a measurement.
{"formula": "Tl3SnBr6", "space_group": "R-3", "property": "electric field gradients and quadrupole couplings", "method": {"name": "r²SCAN+rVV10", "program": "dft", "known_error": "In our tests on 74 crystals, 83 quadrupole couplings of various elements lay typically 10% from the measured ones, and within 25% four times in five, though small ones can be far off."}, "notes": ["The gradients are for atoms at rest. Vzz is the tensor's principal value of largest size. A coupling is the size of eQVzz/h, for the isotope's tabulated quadrupole moment Q (Stone, IAEA, INDC(NDS)-0833, 2021). A site's number counts its element's sites in the structure's order.", "Spin–orbit coupling is left out, which can move the gradients at and beside Tl and Sn. In our tests it moved some heavy elements' by next to nothing, and Bi's in Bi₂Se₃ by over half.", "We haven't compared a gradient at Tl with measurement, so the known error doesn't cover it.", "The remaining notes are on the crystal's structure and ground state.", "Without spin–orbit coupling, the gap in r²SCAN+rVV10 of a halide of Tl or Pb is typically about 10% too narrow."], "values": {"sites": {"Tl": {"Vzz_1e21_V_per_m2": 10.8, "asymmetry": 0.3}, "Sn1": {"Vzz_1e21_V_per_m2": -0.42, "asymmetry": 0.0}, "Sn2": {"Vzz_1e21_V_per_m2": 0.166, "asymmetry": 0.0}, "Br1": {"Vzz_1e21_V_per_m2": 8.89, "asymmetry": 0.41, "Vzz_axis": "at 17° to its shortest bond (to Sn)", "isotope": "79Br", "quadrupole_coupling_size_MHz": 66.4, "highest_NQR_line_MHz": 34.1}, "Br2": {"Vzz_1e21_V_per_m2": 35.0, "asymmetry": 0.07, "Vzz_axis": "towards a neighbouring Sn", "isotope": "79Br", "quadrupole_coupling_size_MHz": 262, "highest_NQR_line_MHz": 131}}}, "structure": {"cell": {"a": 12.993, "c": 14.531}, "sites": [["Tl", "18f", 0.0558, 0.2576, 0.2236], ["Sn", "3a", 0, 0, 0], ["Sn", "3b", 0, 0, 0.5], ["Br", "18f", 0.0458, 0.2021, 0.8832], ["Br", "18f", 0.084, 0.1911, 0.604]], "relaxed_in": "r²SCAN+rVV10", "starting_structure": "a calculated one from the Alexandria database"}, "ground_state": {"method": "r²SCAN+rVV10", "program": "dft", "energy_above_hull_meV_per_atom": 64, "magnetic_order": "none"}, "notes_on_the_results": {"notes": ["By Löwdin's projections, Br1's p orbital along the axis of Vzz holds 1.72 electrons, and the two across it 1.82 each on average; Br2's p orbital along the axis of Vzz holds 1.55 electrons, and the two across it 1.87 each on average. These counts move charge from anions to cations, so they compare only between sites with like neighbours, and to about 0.03 electron. In our tests such counts followed large changes of a gradient, but not always those of about 10%."]}, "run_times": {"this_property": ["r²SCAN+rVV10 single point with electric field gradients (20 atoms, 54 k-points): 11 s on 16 vCPUs (Intel Xeon).", "r²SCAN+rVV10 single point (20 atoms, 54 k-points): 21 s on 16 vCPUs (Intel Xeon).", "Together these used 8.5 vCPU-minutes."]}}